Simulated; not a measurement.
{"formula": "Na2Mo3Te3O16", "space_group": "C2", "property": "electric field gradients and quadrupole couplings", "method": {"name": "r²SCAN", "program": "dft", "known_error": "In our tests on 74 crystals, 83 quadrupole couplings of various elements lay typically 10% from the measured ones, and within 25% four times in five, though small ones can be far off."}, "notes": ["The gradients are for atoms at rest. Vzz is the tensor's principal value of largest size. A coupling is the size of eQVzz/h, for the isotope's tabulated quadrupole moment Q (Stone, IAEA, INDC(NDS)-0833, 2021). A site's number counts its element's sites in the structure's order.", "Spin–orbit coupling is left out, which can move the gradients at and beside Te. In our tests it moved some heavy elements' by next to nothing, and Bi's in Bi₂Se₃ by over half.", "The remaining notes are on the crystal's structure and ground state.", "The gap in r²SCAN is typically 20 to 30% too narrow, by our tests."], "caution": "Some of these results are doubtful; see the notes after them.", "values": {"sites": {"Na1": {"Vzz_1e21_V_per_m2": -1.02, "asymmetry": 0.67, "Vzz_axis": "at 33° to its shortest bond (to O)", "isotope": "23Na", "quadrupole_coupling_size_MHz": 2.56, "highest_NQR_line_MHz": 1.37}, "Na2": {"Vzz_1e21_V_per_m2": -0.46, "asymmetry": 0.21, "Vzz_axis": "at 53° to its shortest bond (to O)", "isotope": "23Na", "quadrupole_coupling_size_MHz": 1.15, "highest_NQR_line_MHz": 0.578}, "Mo1": {"Vzz_1e21_V_per_m2": 4.63, "asymmetry": 0.31, "isotope": "95Mo", "quadrupole_coupling_size_MHz": 2.46, "highest_NQR_line_MHz": 0.726}, "Mo2": {"Vzz_1e21_V_per_m2": 5.36, "asymmetry": 0.44, "isotope": "95Mo", "quadrupole_coupling_size_MHz": 2.85, "highest_NQR_line_MHz": 0.826}, "Te1": {"Vzz_1e21_V_per_m2": -43.8, "asymmetry": 0.19}, "Te2": {"Vzz_1e21_V_per_m2": -49.0, "asymmetry": 0.33}, "O1": {"Vzz_1e21_V_per_m2": 10.2, "asymmetry": 0.7, "isotope": "17O", "quadrupole_coupling_size_MHz": 6.29, "highest_NQR_line_MHz": 1.75}, "O2": {"Vzz_1e21_V_per_m2": 3.39, "asymmetry": 0.63, "isotope": "17O", "quadrupole_coupling_size_MHz": 2.1, "highest_NQR_line_MHz": 0.59}, "O3": {"Vzz_1e21_V_per_m2": 4.79, "asymmetry": 0.33, "isotope": "17O", "quadrupole_coupling_size_MHz": 2.96, "highest_NQR_line_MHz": 0.87}, "O4": {"Vzz_1e21_V_per_m2": 10.9, "asymmetry": 0.84, "isotope": "17O", "quadrupole_coupling_size_MHz": 6.77, "highest_NQR_line_MHz": 1.84}, "O5": {"Vzz_1e21_V_per_m2": 11.2, "asymmetry": 0.17, "isotope": "17O", "quadrupole_coupling_size_MHz": 6.91, "highest_NQR_line_MHz": 2.06}, "O6": {"Vzz_1e21_V_per_m2": 4.63, "asymmetry": 0.28, "isotope": "17O", "quadrupole_coupling_size_MHz": 2.87, "highest_NQR_line_MHz": 0.848}, "O7": {"Vzz_1e21_V_per_m2": -4.55, "asymmetry": 0.71, "isotope": "17O", "quadrupole_coupling_size_MHz": 2.82, "highest_NQR_line_MHz": 0.782}, "O8": {"Vzz_1e21_V_per_m2": 11.5, "asymmetry": 0.36, "isotope": "17O", "quadrupole_coupling_size_MHz": 7.1, "highest_NQR_line_MHz": 2.08}}}, "structure": {"cell": {"a": 10.382, "b": 11.29, "c": 7.301, "beta": 127.9}, "sites": [["Na", "2a", 0, 0, 0], ["Na", "2b", 0, 0.3991, 0.5], ["Mo", "2a", 0, 0.4961, 0], ["Mo", "4c", 0.227, 0.6572, 0.4795], ["Te", "2b", 0, 0.9078, 0.5], ["Te", "4c", 0.2194, 0.7454, 1.0005], ["O", "4c", 0.0274, 0.6504, 0.8388], ["O", "4c", 0.0529, 0.4028, 0.8673], ["O", "4c", 0.0629, 0.1595, 0.3244], ["O", "4c", 0.0977, 0.8863, 0.8427], ["O", "4c", 0.1622, 0.794, 0.5693], ["O", "4c", 0.1871, 0.5541, 0.6126], ["O", "4c", 0.2153, 0.5432, 0.2643], ["O", "4c", 0.2416, 0.7848, 0.2656]], "relaxed_in": "r²SCAN", "starting_structure": "a measured one from the Crystallography Open Database"}, "ground_state": {"method": "r²SCAN", "program": "dft", "energy_above_hull_meV_per_atom": 9, "magnetic_order": "none"}, "notes_on_the_results": {"notes": ["Where the asymmetry is near 1, Vzz's sign and axis say little."]}, "run_times": {"this_property": ["r²SCAN single point with electric field gradients (24 atoms, 5×5×5 k-mesh): 19 s on 16 vCPUs (AMD EPYC)."]}}